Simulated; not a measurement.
{"formula": "Mg(OH)2", "space_group": "P-3m1", "property": "formation and cohesive energy", "units": {"formation energy": "eV per atom", "cohesive energy": "eV per atom"}, "notes": ["The measured volume is a single paper's, mostly at room temperature, and other papers' can differ from it by 1 or 2%.", "These energies are for 0 K, without zero-point motion, and without spin–orbit coupling unless their method names it.", "The starting structure is a measured one from the Crystallography Open Database, with 5 atoms in the primitive cell.", "A method without structure_from relaxed the crystal itself. Its time sums all of its runs on this crystal, with any search of magnetic orders. A method with structure_from starts from that ground state, whose runs its time leaves out, and so does one with relaxed_again_from, which then relaxes the crystal by its own method. Runs on elements and free atoms, which many crystals share, are mostly left out too. Machines differ, so like runs' times can differ severalfold. K-points are counted before symmetry."], "calculated": {"learned potentials": [{"method": "MACE-MPA-0 (a learned potential that was trained on PBE), at its own relaxed structure and not DFT's", "program": "UPET 0.3.1; MACE 0.3.16; ASE 3.30", "values": {"formation energy": -1.692}, "vCPU_hours": 0.96, "longest_run": "The learned potentials MACE-MPA-0, PET-MAD, PET-OMat and PET-OMATPES, relaxation in each (36 atoms): 97 s on 4 vCPUs (AMD EPYC)", "time_is_shared_with": ["PET-MAD", "PET-OMATPES", "PET-OMat"]}, {"method": "PET-MAD (a learned potential that was trained on r²SCAN), at its own relaxed structure and not DFT's", "program": "UPET 0.3.1; MACE 0.3.16; ASE 3.30", "values": {"formation energy": -1.879}, "vCPU_hours": 0.96, "longest_run": "The learned potentials MACE-MPA-0, PET-MAD, PET-OMat and PET-OMATPES, relaxation in each (36 atoms): 97 s on 4 vCPUs (AMD EPYC)", "time_is_shared_with": ["PET-OMATPES", "PET-OMat", "MACE-MPA-0"]}, {"method": "PET-OMat (a learned potential that was trained on PBE), at its own relaxed structure and not DFT's", "program": "UPET 0.3.1; MACE 0.3.16; ASE 3.30", "values": {"formation energy": -1.733}, "vCPU_hours": 0.96, "longest_run": "The learned potentials MACE-MPA-0, PET-MAD, PET-OMat and PET-OMATPES, relaxation in each (36 atoms): 97 s on 4 vCPUs (AMD EPYC)", "time_is_shared_with": ["PET-MAD", "PET-OMATPES", "MACE-MPA-0"]}, {"method": "PET-OMATPES (a learned potential that was trained on r²SCAN), at its own relaxed structure and not DFT's", "program": "UPET 0.3.1; MACE 0.3.16; ASE 3.30", "values": {"formation energy": -1.859}, "vCPU_hours": 0.96, "longest_run": "The learned potentials MACE-MPA-0, PET-MAD, PET-OMat and PET-OMATPES, relaxation in each (36 atoms): 97 s on 4 vCPUs (AMD EPYC)", "time_is_shared_with": ["PET-MAD", "PET-OMat", "MACE-MPA-0"]}], "the local density approximation": [{"method": "LDA", "program": "our DFT code", "notes": ["Its PAW files were made for PBE, and in tests two programs' LDA formation energies typically differed by 0.01 eV per atom, and by 0.02 in oxides."], "values": {"formation energy": -2.015}, "vCPU_hours": 0.014, "longest_run": "Our DFT code, LDA relaxation (5 atoms, 288 k-points, 9 steps): 4 s on 4 vCPUs (Intel Xeon)"}], "GGAs": [{"method": "BLYP", "program": "our DFT code", "values": {"formation energy": -1.781}, "vCPU_hours": 0.017, "longest_run": "Our DFT code, BLYP relaxation (5 atoms, 245 k-points, 13 steps): 8 s on 4 vCPUs (Intel Xeon)"}, {"method": "PBE", "program": "VASP 6.6.1", "values": {"formation energy": -1.722}}, {"method": "PBE", "program": "our DFT code", "values": {"formation energy": -1.723}, "vCPU_hours": 0.028, "longest_run": "Our DFT code, PBE relaxation (5 atoms, 972 k-points, 2 steps): 11 s on 4 vCPUs (Intel Xeon)"}, {"method": "PBEsol", "program": "our DFT code", "values": {"formation energy": -1.796}, "vCPU_hours": 0.014, "longest_run": "Our DFT code, PBEsol relaxation (5 atoms, 245 k-points, 9 steps): 6 s on 4 vCPUs (Intel Xeon)"}, {"method": "PBEsol", "program": "VASP 6.6.1", "values": {"formation energy": -1.797}}, {"method": "revPBE", "program": "our DFT code", "caution": "Some of these results are doubtful; see the notes after them.", "values": {"formation energy": -1.602}, "vCPU_hours": 0.047, "longest_run": "Our DFT code, revPBE relaxation (5 atoms, 245 k-points, 28 steps): 18 s on 4 vCPUs (Intel Xeon)", "notes_on_the_results": {"notes": ["Its layers, chains or molecules are all but unbound in this functional, so its volume probably depends on where the relaxation stopped."]}}, {"method": "RPBE", "program": "our DFT code", "caution": "Some of these results are doubtful; see the notes after them.", "values": {"formation energy": -1.601}, "vCPU_hours": 0.058, "longest_run": "Our DFT code, RPBE relaxation (5 atoms, 245 k-points, 31 steps): 45 s on 4 vCPUs (Intel Xeon)", "notes_on_the_results": {"notes": ["Its relaxation moved far from the starting structure, so its bonding may differ from the real crystal's.", "Its layers, chains or molecules are all but unbound in this functional, so its volume probably depends on where the relaxation stopped."]}}], "GGAs with dispersion forces": [{"method": "BEEF-vdW", "program": "VASP 6.6.1", "values": {"formation energy": -1.725}}, {"method": "optB86b-vdW", "program": "VASP 6.6.1", "values": {"formation energy": -1.826}}, {"method": "optB88-vdW", "program": "VASP 6.6.1", "values": {"formation energy": -1.878}}, {"method": "PBE+D3", "program": "our DFT code", "values": {"formation energy": -1.787}, "vCPU_hours": 0.026, "longest_run": "Our DFT code, PBE+D3 relaxation (5 atoms, 1,176 k-points, 2 steps): 10 s on 4 vCPUs (Intel Xeon)"}, {"method": "rev-vdW-DF2", "program": "VASP 6.6.1", "values": {"formation energy": -1.818}}, {"method": "revPBE+D3", "program": "our DFT code", "values": {"formation energy": -1.723}, "vCPU_hours": 0.013, "longest_run": "Our DFT code, revPBE+D3 relaxation (5 atoms, 245 k-points, 9 steps): 4 s on 4 vCPUs (Intel Xeon)"}, {"method": "rVV10", "program": "VASP 6.6.1", "values": {"formation energy": -1.856}}, {"method": "vdW-DF-cx", "program": "VASP 6.6.1", "values": {"formation energy": -1.781}}, {"method": "vdW-DF2", "program": "VASP 6.6.1", "values": {"formation energy": -1.893}}, {"method": "vdW-DF3-opt2", "program": "VASP 6.6.1", "values": {"formation energy": -1.848}}, {"method": "BEEF-vdW, with its ensemble's spread", "program": "VASP 6.6.1", "relaxed_again_from": "r²SCAN+rVV10", "uncertainty_of_the_calculation": {"formation energy": 0.18}, "values": {"formation energy": -1.725}}], "meta-GGAs": [{"method": "LAK", "program": "VASP 6.6.1", "values": {"formation energy": -1.91}}, {"method": "MS2", "program": "VASP 6.6.1", "values": {"formation energy": -1.755}}, {"method": "revTPSS", "program": "VASP 6.6.1", "notes": ["In our tests this functional took one or more elements, which it isn't run on, to energies that seem too low by over 0.1 eV per atom. A compound could do the same."], "values": {"formation energy": -1.659}}, {"method": "r²SCAN", "program": "our DFT code", "values": {"formation energy": -1.871, "cohesive energy": 4.28}, "vCPU_hours": 0.031, "longest_run": "Our DFT code, r²SCAN relaxation (5 atoms, 245 k-points, 10 steps): 18 s on 4 vCPUs (Intel Xeon)"}, {"method": "r²SCAN", "program": "VASP 6.6.1", "values": {"formation energy": -1.879, "cohesive energy": 4.28}}, {"method": "r²SCAN", "program": "ABINIT 10.8.3", "notes": ["With this program's PAW files, the formation energies of some oxides, nitrides and fluorides lay 0.04 to 0.07 eV per atom from another program's in tests."], "values": {"formation energy": -1.86}}, {"method": "r²SCAN+D3", "program": "our DFT code", "values": {"formation energy": -1.904}, "vCPU_hours": 0.021, "longest_run": "Our DFT code, r²SCAN+D3 single point (5 atoms, 245 k-points, spin-polarised): 5 s on 4 vCPUs (Intel Xeon)"}, {"method": "r²SCAN+D4", "program": "our DFT code", "values": {"formation energy": -1.902}, "vCPU_hours": 0.021, "longest_run": "Our DFT code, r²SCAN+D4 relaxation (5 atoms, 245 k-points, 10 steps): 7 s on 4 vCPUs (Intel Xeon)"}, {"method": "r²SCAN+rVV10", "program": "our DFT code", "values": {"formation energy": -1.908, "cohesive energy": 4.35}, "vCPU_hours": 0.027, "longest_run": "Our DFT code, r²SCAN+rVV10 relaxation (5 atoms, 245 k-points, 9 steps): 10 s on 4 vCPUs (Intel Xeon)"}, {"method": "SCAN", "program": "VASP 6.6.1", "values": {"formation energy": -1.903}}], "hybrid functionals": [{"method": "B3LYP", "program": "our DFT code", "values": {"formation energy": -1.876}, "vCPU_hours": 0.15, "longest_run": "Our DFT code, r²SCAN relaxation (5 atoms, 245 k-points, 10 steps): 18 s on 4 vCPUs (Intel Xeon)"}, {"method": "HSE06", "program": "our DFT code", "values": {"formation energy": -1.795}, "vCPU_hours": 0.098, "longest_run": "Our DFT code, r²SCAN relaxation (5 atoms, 245 k-points, 10 steps): 18 s on 4 vCPUs (Intel Xeon)"}, {"method": "HSE06", "program": "VASP 6.6.1", "values": {"formation energy": -1.796}}, {"method": "HSE06+D3", "program": "our DFT code", "values": {"formation energy": -1.848}, "vCPU_hours": 0.082, "longest_run": "Our DFT code, r²SCAN+rVV10 relaxation (5 atoms, 245 k-points, 9 steps): 10 s on 4 vCPUs (Intel Xeon)"}, {"method": "HSEsol", "program": "our DFT code", "values": {"formation energy": -1.861}, "vCPU_hours": 0.1, "longest_run": "Our DFT code, r²SCAN relaxation (5 atoms, 245 k-points, 10 steps): 18 s on 4 vCPUs (Intel Xeon)"}, {"method": "PBE0", "program": "our DFT code", "values": {"formation energy": -1.802}, "vCPU_hours": 0.22, "longest_run": "Our DFT code, PBE0 single point (5 atoms, 144 k-points): 27 s on 16 vCPUs (Intel Xeon)"}, {"method": "r²SCAN0", "program": "our DFT code", "values": {"formation energy": -1.904}, "vCPU_hours": 0.22, "longest_run": "Our DFT code, r²SCAN0 single point (5 atoms, 144 k-points): 28 s on 16 vCPUs (Intel Xeon)"}, {"method": "r²SCANh", "program": "our DFT code", "values": {"formation energy": -1.885}, "vCPU_hours": 0.096, "longest_run": "Our DFT code, r²SCAN relaxation (5 atoms, 245 k-points, 10 steps): 18 s on 4 vCPUs (Intel Xeon)"}], "the RPA": [{"method": "RPA", "program": "VASP 6.6.1", "structure_from": "r²SCAN+rVV10", "uncertainty_of_the_calculation": {"formation energy": 0.03, "cohesive energy": 0.05}, "notes": ["The RPA's orbitals, r²SCAN's and not PBEsol's, were chosen here partly because they matched measured energies and volumes slightly better, in tests that may have included this crystal."], "values": {"formation energy": -1.9, "cohesive energy": 4.08}}], "quantum Monte Carlo and coupled clusters": [{"method": "AFQMC", "program": "Our DFT code; VASP 6.6.1", "structure_from": "r²SCAN+rVV10", "uncertainty_of_the_calculation": {"cohesive energy": 0.06}, "notes": ["Our DFT code calculated the energy by auxiliary-field quantum Monte Carlo (AFQMC) for the structure that r²SCAN+rVV10 relaxed, in a supercell of 15 atoms at one k-point, with a basis made from PBEsol's orbitals. VASP carried it to the infinite crystal by the random-phase approximation (RPA) on Hartree–Fock orbitals."], "values": {"cohesive energy": 4.28}}, {"method": "diffusion Monte Carlo", "program": "QMCPACK 4.4.0; Quantum ESPRESSO 7.5", "structure_from": "r²SCAN+rVV10", "uncertainty_of_the_calculation": {"cohesive energy": 0.07}, "values": {"cohesive energy": 4.27}}]}, "without_a_value": [{"methods": ["AM05 in VASP"], "why": "It ran, and gave no value of this that we count. Its report says: Elemental O couldn't be calculated in AM05, so there is no formation energy."}, {"methods": ["r²SCAN-L in VASP"], "why": "Our set-up doesn't run it."}, {"methods": ["OFR2 in VASP"], "why": "Our set-up doesn't run it."}]}